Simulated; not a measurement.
{"formula": "VMoPt6", "space_group": "C2/m", "property": "magnetocrystalline anisotropy and orbital moments", "method": {"name": "r²SCAN with spin–orbit coupling, in the projected form, by second variation, summed by tetrahedra", "program": "dft", "known_error": "On 20 ferromagnetic metals in our tests, given their measured structures and orders, it had the measured easy direction for 16 and the anisotropy constant within a factor of two for 10, but another order can reverse its sign. r²SCAN has no unique form for spins that can tilt. On 60 random magnets with small cells, in the DFT code but with smearing, older PAW data and coarser k-meshes, the spin–orbit part in its multicollinear form, which we trust less, differed from the projected form's by a median of 21%, and had the other sign for 6. In the projected form, second variation came within 10% of self-consistent runs for 56 of the 58 of those that had both."}, "notes": ["With so heavy an element, second variation can be a third off a self-consistent result.", "The anisotropy is for 0 K, and includes the dipolar energy. We haven't tested the orbital moments against measurements.", "An element's sites are numbered as they come in the structure.", "The remaining notes are on the crystal's structure and ground state.", "r²SCAN can give a metal moments that are too large, or that the real one lacks, and can choose the wrong order."], "caution": "The crystal's structure or ground state is in some doubt; see the notes after the results.", "values": {"anisotropy_constant_MJ_per_m3": 0.5, "anisotropy_energy_meV_per_magnetic_atom": 0.38, "easy_axis": "[−0.16 1 0.16]", "hard_axis": "[0.13 1 −0.86]", "direction_is_clear_of_the_k_point_error": true, "orbital_moments_μB": {"spins along [−0.16 1 0.16]": {"V": 0.058, "Pt1": 0.012, "Pt2": 0.005, "Pt3": 0.012}, "spins along [1 0.43 0.77]": {"V": 0.065, "Pt1": 0.008, "Pt2": 0.011, "Pt3": 0.005}}}, "structure": {"cell": {"a": 8.874, "b": 3.885, "c": 7.742, "beta": 115.88}, "sites": [["V", "2a", 0, 0, 0], ["Mo", "2c", 0, 0, 0.5], ["Pt", "4i", 0.2496, 0, 0.3747], ["Pt", "4i", 0.2504, 0, 0.8754], ["Pt", "4i", 0.4986, 0, 0.2512]], "relaxed_in": "r²SCAN", "starting_structure": "a calculated one from the Alexandria database"}, "ground_state": {"method": "r²SCAN", "program": "dft", "energy_above_hull_meV_per_atom": 11, "magnetic_order": "antiferromagnetic", "kind_of_order_is_decided_in_this_method": false}, "notes_on_the_results": {"notes": ["In the calculated order, spins are opposed in all of the V–V pairs at 3.88 Å and in half at 4.84 Å. The real crystal's pattern can be another.", "Spin–orbit coupling is added to the collinear state by second variation. In r²SCAN the spin moments within atomic spheres are V ±1.64 μB.", "The easiest direction is [−0.16 1 0.16]. Spins along [1 0.43 0.77] cost 0.378 meV per magnetic atom more, and along [0.13 1 −0.86], the hardest, 1.110. The barrier between the first two is K = 0.50 MJ/m³, to within about 0.06 from the k-points and how they are summed. The order has less symmetry than the crystal, and this is for the domain whose spins are reversed by the shortest step along [110] and kept by that along [1 −1 0].", "In meV per magnetic atom, the energy along [1 0.43 0.77] less that along [−0.16 1 0.16] is made of +0.47 from spin–orbit coupling in second variation with smearing, −0.08 from removing the smearing and +0.00 from the dipolar fields between the atoms (without a sample's shape). Half the change in each element's spin–orbit energy is V +0.06, Mo −0.21, Pt +0.68. That splits what two elements cause together equally between them, and would add up to the first part if second order were exact.", "Orbital moments are means over a site's atoms, projected on orthogonalised (Löwdin) atomic orbitals, in second variation, and positive where parallel to the atom's spin.", "The dipolar part is summed over the spin density of the run without spin–orbit coupling. It leaves out each atom's field on itself, taking an atom to be all the points that lie nearest to it.", "In its projected form, r²SCAN sees the spin density only along the direction that is being tested, so a tilt of the spins away from that direction has no exchange field.", "The finest k-mesh has 4,320 points. The directions' energies are summed on it by tetrahedra, which have no smearing but converge more slowly with the k-mesh. The density, the spin and orbital moments and the elements' shares have a Gaussian smearing of 0.1 eV. The PAW data and the cutoff, of 627 eV, are the defaults of the DFT code.", "The remaining notes are on the crystal's structure and ground state.", "The magnetic order is undecided, since the lowest states are too close to rank with confidence.", "A non-collinear magnetic order, of which none was calculated, is likely to be lower."]}, "run_times": {"this_property": ["r²SCAN single point (16 atoms, 160 k-points, spin-polarised): 93 s on 16 vCPUs (Intel Xeon).", "NumPy and SciPy, dipolar sum over the spin density: 23 s on 16 vCPUs (Intel Xeon).", "r²SCAN single point with force-theorem magnetic anisotropy, continued from the converged state, 2 runs (16 atoms, 160 k-points, spin-polarised): 23 min (1,280-point k-mesh for the non-self-consistent bands) and 48 min (4,320-point k-mesh for the non-self-consistent bands) on 16 vCPUs (Intel Xeon).", "Together these used 20 vCPU-hours."]}}